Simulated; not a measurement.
{"material": "amorphous C₆₈Si₁₄N₁₃H₅ at 2.509 g/cm³", "family": "covalent amorphous films", "design": {"base": "C", "second": "H", "second_percent": 5, "third": "Si", "third_percent": 14, "fourth": "N", "fourth_percent": 13, "packing": 80}, "nominal_atomic_percent": {"C": 68.0, "H": 5.0, "N": 13.0, "Si": 14.0}, "method": "One cell of this glass, which learned potentials quenched from the melt and DFT then relaxed. One cell's values scatter about the glass's. Springs hindered gas molecules from forming while it was hot, and where there is Si they also hinder any O from bonding to C or H. The density is an input. So fast a quench leaves far more dangling bonds than a real film has, and the composition may really crystallise or unmix. VASP then calculated the cells in r²SCAN+rVV10 at one k-point, without spin. A cell counts as relaxed if no force is over 0.15 eV/Å. A learned potential proposes how the ions follow a strain or a field, and directions in which it slides are pinned. That can leave one cell's modulus a fifth too high. The moduli are Voigt's averages, an upper bound. Neighbours are counted within 0.4 Å of the sum of their covalent radii but not across four-membered rings, and their means are over the atoms other than hydrogen. The mean bond length averages each kind of bond's median, and leaves out bonds to hydrogen. The formation energy is from the elements' crystals and molecules, whose runs had their own cutoff and k-meshes, with no correction. The electrons' responses are plain r²SCAN's. The spectrum is of independent electrons on a finer mesh, with the empty bands raised by HSE06's shift. The index is at 633 nm, from ε∞ in a finite field, with that spectrum's dispersion. A defect's absorption can pull a cell's index below √ε∞.", "check_against_measurements": {"summary": "Against measurements on deposited films, at their measured densities, this method's mean error, and its root-mean-square error in a change, were: Young's modulus 15% high and 31% (9 cases, and 4 with no value); index 31% high and 76% (10 cases, and 7 with no value); dielectric constant κ 4% low and 23% (13 cases, and 1 with no value). Over amorphous materials of all sorts, they were 1% high and 2% for 50 bond lengths, and 1% high and 13% for 53 coordination numbers. The index did no better than predicting no change. No formation energy or thermal conductivity was compared.", "properties": {"Young's modulus": {"bar": "missed, with an error in a change of 31%, against a bar of 22% and 143% for predicting no change", "least_change_taken_as_resolved": "37%"}, "dielectric constant κ": {"bar": "missed, with an error in a change of 23%, against a bar of 15% and 40% for predicting no change", "least_change_taken_as_resolved": "27%"}, "mean bond length": {"bar": "missed, with an error in a change of 2.7% among films, against a bar of 2% and 22% for predicting no change", "least_change_taken_as_resolved": "4%"}, "mean coordination number": {"bar": "missed, with an error in a change of 13% (15% among films), against a bar of 10% and 69% for predicting no change", "least_change_taken_as_resolved": "17%"}}, "failed": {"refractive index": "an error in a change of 76%, against a bar of 3.5% and 18% for predicting no change"}}, "atoms_in_the_cell": {"C": 68, "H": 5, "N": 13, "Si": 14}, "density_g_per_cm3": 2.509, "youngs_modulus_gpa": 247.579, "mean_coordination": 3.295, "mean_bond_length_angstrom": 1.574, "formation_energy_ev_per_atom": 0.28, "pressure_gpa": -0.257, "bulk_modulus_gpa": 164.528, "shear_modulus_gpa": 99.095, "failures": [], "structure_from_the_learned_potential": {"cubic_cell_side_angstrom": 9.742, "positions_angstrom": {"C": [[2.999, 5.806, 7.432], [4.36, 6.455, 0.907], [1.316, 1.404, 1.272], [6.185, 5.825, 2.818], [3.385, 9.689, 0.679], [8.803, 2.437, 1.804], [9.132, 5.382, 8.512], [5.618, 8.53, 0.242], [6.746, 4.614, 3.197], [1.49, 6.659, 8.93], [2.039, 5.586, 3.606], [2.375, 1.815, 8.944], [1.692, 5.074, 7.167], [0.658, 5.989, 7.881], [4.185, 5.548, 6.717], [0.106, 4.238, 5.331], [8.359, 9.641, 8.298], [9.038, 8.291, 8.528], [4.863, 6.039, 3.342], [2.301, 0.974, 0.311], [3.914, 7.202, 9.246], [9.359, 8.053, 4.504], [3.84, 4.759, 5.417], [0.579, 3.436, 0.034], [5.741, 7.126, 0.872], [4.166, 0.791, 7.428], [9.486, 4.581, 9.729], [9.036, 9.143, 1.134], [6.237, 7.387, 9.237], [5.535, 0.012, 5.612], [4.832, 1.041, 6.19], [3.109, 2.959, 7.07], [0.987, 7.341, 0.364], [2.071, 3.738, 7.721], [4.884, 2.333, 5.526], [5.183, 8.313, 7.388], [5.957, 8.565, 6.227], [5.394, 5.958, 7.361], [3.86, 6.95, 2.472], [8.841, 3.654, 6.164], [6.806, 6.614, 1.752], [3.273, 1.78, 7.837], [5.94, 2.687, 4.545], [9.627, 4.393, 3.946], [8.619, 7.76, 5.714], [7.199, 8.077, 5.458], [4.768, 4.979, 4.302], [9.636, 8.18, 0.187], [2.414, 5.117, 4.886], [4.106, 8.746, 9.406], [1.359, 4.804, 5.744], [8.43, 8.439, 3.549], [1.35, 6.695, 1.654], [2.804, 6.583, 8.582], [8.957, 5.195, 1.273], [0.724, 5.204, 3.244], [3.924, 3.297, 5.964], [4.384, 9.263, 8.003], [7.552, 5.55, 0.984], [0.325, 5.829, 2.036], [1.601, 3.058, 8.832], [9.322, 0.979, 7.81], [5.868, 4.032, 4.122], [5.143, 7.084, 8.282], [2.476, 6.462, 2.582], [0.411, 2.472, 1.08], [7.142, 8.503, 4.105], [8.688, 9.291, 2.442]], "H": [[7.526, 9.531, 7.603], [0.102, 1.426, 8.64], [7.489, 7.363, 2.128], [0.35, 0.585, 7.141], [7.494, 1.162, 6.084]], "N": [[0.443, 1.159, 4.135], [4.156, 5.078, 0.879], [6.882, 1.762, 3.925], [7.809, 2.054, 0.776], [6.199, 0.018, 0.502], [6.862, 4.76, 0.255], [5.168, 2.603, 0.784], [6.74, 5.784, 7.284], [2.381, 9.507, 3.565], [7.087, 2.997, 8.016], [3.076, 2.61, 2.605], [1.487, 8.699, 6.312], [4.889, 0.228, 2.772]], "Si": [[8.674, 1.305, 3.3], [3.569, 8.897, 2.507], [7.813, 6.798, 8.485], [8.371, 4.02, 2.687], [7.844, 4.439, 7.386], [4.942, 0.967, 1.235], [0.259, 7.774, 6.988], [1.875, 1.382, 3.037], [3.975, 3.602, 1.584], [8.221, 2.125, 6.907], [7.819, 0.44, 0.228], [6.683, 3.11, 9.701], [1.11, 9.148, 4.738], [6.085, 0.191, 3.925]]}}, "structure_relaxed_by_dft": {"cubic_cell_side_angstrom": 9.742, "positions_angstrom": {"C": [[3.009, 5.785, 7.443], [4.364, 6.456, 0.927], [1.335, 1.439, 1.3], [6.231, 5.894, 2.887], [3.39, 9.687, 0.681], [8.797, 2.45, 1.793], [9.134, 5.383, 8.531], [5.632, 8.527, 0.236], [6.794, 4.684, 3.285], [1.5, 6.628, 8.945], [2.021, 5.623, 3.628], [2.367, 1.817, 8.956], [1.692, 5.066, 7.181], [0.676, 5.963, 7.923], [4.19, 5.518, 6.717], [0.138, 4.212, 5.326], [8.369, 9.646, 8.269], [9.047, 8.296, 8.52], [4.885, 6.08, 3.372], [2.322, 0.988, 0.329], [3.921, 7.189, 9.266], [9.353, 7.984, 4.505], [3.822, 4.748, 5.399], [0.602, 3.458, 0.051], [5.755, 7.14, 0.888], [4.148, 0.784, 7.414], [9.471, 4.6, 0.005], [9.07, 9.15, 1.12], [6.238, 7.38, 9.244], [5.508, 9.739, 5.597], [4.794, 1.021, 6.156], [3.067, 2.941, 7.04], [0.999, 7.349, 0.356], [2.054, 3.717, 7.708], [4.825, 2.319, 5.478], [5.15, 8.278, 7.375], [5.944, 8.539, 6.212], [5.399, 5.932, 7.357], [3.857, 6.934, 2.463], [8.856, 3.659, 6.135], [6.832, 6.638, 1.767], [3.256, 1.767, 7.821], [5.909, 2.706, 4.519], [9.697, 4.291, 3.909], [8.604, 7.694, 5.717], [7.204, 8.07, 5.486], [4.755, 4.987, 4.287], [9.649, 8.181, 0.179], [2.408, 5.146, 4.904], [4.109, 8.739, 9.41], [1.348, 4.844, 5.754], [8.444, 8.435, 3.541], [1.34, 6.696, 1.648], [2.823, 6.545, 8.601], [8.95, 5.181, 1.296], [0.724, 5.21, 3.261], [3.875, 3.278, 5.912], [4.37, 9.244, 7.997], [7.554, 5.55, 1.027], [0.33, 5.832, 2.036], [1.607, 3.056, 8.85], [9.322, 1.002, 7.771], [5.874, 4.068, 4.143], [5.147, 7.067, 8.285], [2.471, 6.479, 2.597], [0.415, 2.497, 1.09], [7.197, 8.567, 4.133], [8.694, 9.308, 2.427]], "H": [[7.53, 9.516, 7.583], [0.052, 1.498, 8.609], [7.531, 7.401, 2.084], [0.384, 0.619, 7.135], [7.404, 1.171, 6.068]], "N": [[0.403, 1.123, 4.148], [4.198, 5.065, 0.88], [6.865, 1.787, 3.92], [7.825, 2.059, 0.752], [6.217, 0.024, 0.489], [6.869, 4.75, 0.287], [5.162, 2.593, 0.796], [6.758, 5.788, 7.258], [2.355, 9.487, 3.563], [7.111, 3.03, 8.0], [3.025, 2.626, 2.633], [1.509, 8.65, 6.313], [4.888, 0.221, 2.778]], "Si": [[8.639, 1.292, 3.256], [3.555, 8.911, 2.495], [7.812, 6.814, 8.491], [8.364, 4.006, 2.707], [7.878, 4.463, 7.398], [4.968, 0.949, 1.23], [0.244, 7.762, 6.982], [1.856, 1.387, 3.075], [3.965, 3.602, 1.601], [8.177, 2.108, 6.863], [7.845, 0.442, 0.207], [6.682, 3.105, 9.705], [1.101, 9.123, 4.743], [6.092, 0.206, 3.927]]}}, "run_times": ["melt and quenches on learned NEPs in LAMMPS, and an anneal on PET-MAD-S 1.6, 6 runs (100 to 101 atoms): 5,204 to 6,161 s each on 4 vCPUs (AMD EPYC).", "r²SCAN+rVV10 relaxation in VASP, 6 runs (100 to 101 atoms): 330 to 724 s each on 16 vCPUs (AMD EPYC).", "r²SCAN response to a field in VASP, with no result, 3 runs: 42 to 100 s each on 16 vCPUs (AMD EPYC).", "r²SCAN+rVV10 elastic constants in VASP, 6 runs (100 to 101 atoms): 507 to 1,059 s each on 16 vCPUs (AMD EPYC, Intel Xeon).", "HSE06 levels in VASP, 4 runs (100 to 101 atoms): 83 to 101 s each on 16 vCPUs (AMD EPYC).", "r²SCAN optical spectrum in VASP, 4 runs (100 to 101 atoms): 234 to 383 s each on 16 vCPUs (AMD EPYC).", "r²SCAN response to a field in VASP (100 atoms): 1,589 s on 16 vCPUs (AMD EPYC).", "a step, with no result: 9,152 s on 16 vCPUs (AMD EPYC).", "r²SCAN+rVV10 force constants in VASP (100 atoms): 983 s on 16 vCPUs (AMD EPYC)."]}